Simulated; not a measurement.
{"formula": "C22H40N14S4", "space_group": "P-1", "property": "orbital make-up of the electronic states", "method": {"name": "r²SCAN+rVV10, with Löwdin's projections of the states", "program": "our DFT code", "known_error": "In our tests on 61 crystals, our DFT code and VASP agreed within 0.05 eV on a centre and 1 point on a share nine times in ten, but another choice of orbitals often changes a share by 10 to 60% of itself, and typically moves a centre by 0.1 eV, or by 0.3 for an early metal's d and 0.7 for a metal's p."}, "notes": ["Our DFT code projects the states on free atoms' orbitals, made orthogonal by Löwdin's method, and our own script averages over energy, so counts and shares are approximate.", "A shell's centre is the mean energy of the middle 80% of its filled states, over all its element's atoms, and its marks are the means around their 10% and 90% points. Its count includes its share of the bonds, so a formally empty shell has one too.", "What a shell has below the lowest energy that is counted, as in the 2s bands of N, O and F, is left out, so its count can be short.", "Energies are from the valence-band top, and states are counted down to −12 eV. A shell may have gaps between its marks, so its centre is a mean and needn't be a level. Weight in a distant band can pull a mark far out, and the centre too.", "The shares of the highest filled and the lowest empty state are means over any states that are degenerate with them. Those within 0.3 eV can differ, since a flatter band nearby can outweigh that state.", "The rest of the states lies in shells that aren't named, such as most elements' outer s, or in no orbital, as between the atoms.", "The remaining notes are on the crystal's structure and ground state.", "In a crystal of molecules, the gap in r²SCAN+rVV10 was typically 35 to 45% narrower than by G₀W₀ in our tests."], "values": {"filled_shells": {"C 2p": {"electrons_per_atom": 2.7, "centre_eV": -5.27, "lower_mark_eV": -9.4, "upper_mark_eV": -1.8}, "H 1s": {"electrons_per_atom": 0.6, "centre_eV": -6.06, "lower_mark_eV": -9.9, "upper_mark_eV": -3.3}, "N 2p": {"electrons_per_atom": 3.8, "centre_eV": -5.03, "lower_mark_eV": -9.6, "upper_mark_eV": -1.0}, "S 3p": {"electrons_per_atom": 4.5, "centre_eV": -1.11, "lower_mark_eV": -4.5, "upper_mark_eV": -0.1}}, "shares_within_0.3_eV_of_the_valence_band_top_percent": {"S 3p": 80, "N 2p": 11, "C 2p": 4, "H 1s": 2, "the rest": 3}, "shares_within_0.3_eV_of_the_conduction_band_bottom_percent": {"N 2p": 53, "C 2p": 38, "H 1s": 3, "the rest": 5}, "shares_of_the_highest_filled_state_percent": {"S 3p": 86, "N 2p": 9, "C 2p": 3, "H 1s": 1, "the rest": 2}, "shares_of_the_lowest_empty_state_percent": {"N 2p": 53, "C 2p": 39, "H 1s": 3, "the rest": 5}}, "structure": {"cell": {"a": 7.701, "b": 9.039, "c": 11.018, "alpha": 89.23, "beta": 82.3, "gamma": 86.54}, "sites": [["C", "2i", 0.014, 0.2048, 0.1172], ["C", "2i", 0.0441, 0.8909, 0.6649], ["C", "2i", 0.0448, 0.5608, 0.2846], ["C", "2i", 0.0459, 0.0995, 0.2066], ["C", "2i", 0.214, 0.0839, 0.9749], ["C", "2i", 0.2422, 0.9769, 0.064], ["C", "2i", 0.3133, 0.0738, 0.8493], ["C", "2i", 0.3478, 0.7613, 0.395], ["C", "2i", 0.4232, 0.5698, 0.8007], ["C", "2i", 0.4276, 0.8862, 0.45], ["C", "2i", 0.4218, 0.0295, 0.4015], ["H", "2i", 0.0225, 0.6712, 0.1221], ["H", "2i", 0.0443, 0.1465, 0.3969], ["H", "2i", 0.0822, 0.7029, 0.8615], ["H", "2i", 0.0842, 1.0003, 0.6329], ["H", "2i", 0.1107, 0.4277, 0.4251], ["H", "2i", 0.1583, 0.8129, 0.6582], ["H", "2i", 0.1909, 0.5307, 0.1179], ["H", "2i", 0.2332, 0.3913, 0.281], ["H", "2i", 0.2325, 0.1164, 0.7811], ["H", "2i", 0.2463, 0.7148, 0.4611], ["H", "2i", 0.2799, 0.387, 0.8107], ["H", "2i", 0.2866, 0.7982, 0.3153], ["H", "2i", 0.3325, 0.8814, 0.0399], ["H", "2i", 0.3198, 0.5303, 0.6447], ["H", "2i", 0.3611, 0.9597, 0.8284], ["H", "2i", 0.3596, 0.0536, 0.3201], ["H", "2i", 0.3811, 0.4213, 0.9409], ["H", "2i", 0.4284, 0.1405, 0.8424], ["H", "2i", 0.4474, 0.672, 0.3691], ["H", "2i", 0.45, 0.6869, 0.6387], ["N", "2i", 0.0898, 0.5909, 0.1659], ["N", "2i", 0.0964, 0.1977, 0.0027], ["N", "2i", 0.1336, 0.4498, 0.3337], ["N", "2i", 0.1603, 0.9838, 0.1777], ["N", "2i", 0.3475, 0.4545, 0.858], ["N", "2i", 0.3969, 0.5973, 0.6854], ["N", "2i", 0.493, 0.1411, 0.4504], ["S", "2i", 0.123, 0.3392, 0.6294], ["S", "2i", 0.4512, 0.3189, 0.1267]], "relaxed_in": "r²SCAN+rVV10", "starting_structure": "a measured one from the Crystallography Open Database"}, "ground_state": {"method": "r²SCAN+rVV10", "program": "our DFT code", "energy_above_hull_meV_per_atom": 122, "magnetic_order": "none"}, "run_times": {"this_property": ["Our DFT code, r²SCAN+rVV10 single point with density of states (80 atoms, 36 k-points, 240-point k-mesh for the density of states): 4.9 min on 16 vCPUs (Intel Xeon)."]}}